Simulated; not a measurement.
{"material": "amorphous Sn₆₁Ge₂₅In₁₄ oxide", "nominal_atomic_percent": {"Ge": 8.53, "In": 4.78, "O": 65.87, "Sn": 20.82}, "how_its_cells_were_made": "The learned potential PET-MAD-S 1.6 cooled 6 melts of about 101 atoms (starting temperature 3400 to 3700 K) at 74 to 82 K/ps, with its pressure corrected to DFT's, to 45% of their starting temperature, and then to 300 K in a few ps. VASP, in r²SCAN+rVV10 without spin, then relaxed each glass's atoms and volume at 0 K. Springs kept the hot anions from pairing. So fast a quench leaves more disorder than a real glass has, and the composition may really crystallise or unmix.", "cell": "Number 1 of 6. One cell's values scatter about the glass's.", "atoms_in_the_cell": {"Ge": 9, "In": 4, "O": 66, "Sn": 21}, "structure": {"method": "A learned potential's quench, last relaxed in r²SCAN+rVV10 by our DFT code.", "cubic_cell_side_angstrom": 10.774, "positions_angstrom": {"Ge": [[3.55, 9.36, 8.82], [1.46, 7.36, 6.14], [4.39, 5.96, 5.28], [2.56, 10.61, 3.88], [10.74, 8.57, 3.75], [1.09, 5.79, 10.37], [2.8, 7.26, 3.19], [8.5, 2.4, 7.39], [6.97, 10.35, 0.88]], "In": [[0.62, 2.91, 7.96], [6.88, 2.62, 10.4], [9.83, 0.94, 2.01], [7.9, 4.1, 4.28]], "O": [[7.13, 9.24, 5.97], [6.0, 0.79, 1.62], [3.26, 10.72, 2.25], [4.06, 0.03, 8.05], [0.34, 4.45, 9.43], [2.25, 10.77, 5.57], [8.09, 4.6, 10.27], [8.67, 5.31, 2.67], [8.67, 10.1, 1.3], [9.39, 2.32, 3.5], [9.57, 2.09, 8.96], [0.35, 2.3, 0.94], [4.62, 2.15, 6.14], [6.96, 0.19, 9.99], [0.94, 5.9, 6.92], [6.99, 8.29, 8.55], [7.45, 2.99, 5.96], [4.03, 7.91, 8.06], [0.1, 5.11, 0.95], [8.5, 2.27, 0.82], [5.22, 3.37, 0.5], [1.21, 3.73, 3.32], [4.52, 10.65, 4.36], [6.44, 8.69, 1.17], [5.89, 6.07, 1.93], [3.77, 5.62, 3.59], [0.53, 10.09, 1.16], [2.85, 7.16, 1.38], [10.65, 7.72, 5.32], [1.64, 8.63, 7.27], [2.94, 4.18, 1.19], [1.28, 1.14, 3.39], [2.65, 2.73, 8.49], [4.4, 8.23, 3.03], [0.53, 7.41, 10.21], [3.92, 2.57, 3.09], [8.87, 6.74, 7.93], [5.5, 6.6, 10.17], [3.71, 5.37, 6.78], [2.86, 1.61, 0.29], [8.48, 7.29, 0.25], [8.16, 6.08, 5.43], [4.07, 9.33, 10.6], [9.45, 9.61, 7.02], [10.11, 4.51, 4.79], [7.67, 0.72, 7.23], [9.72, 9.67, 9.53], [2.74, 5.5, 9.76], [6.35, 5.83, 7.78], [7.43, 8.15, 3.65], [1.1, 6.68, 3.36], [5.43, 7.42, 5.53], [1.89, 9.69, 9.51], [2.9, 7.31, 5.11], [9.72, 1.53, 6.07], [4.85, 4.09, 8.79], [1.13, 0.84, 7.83], [6.41, 3.24, 3.07], [1.6, 2.78, 6.07], [7.09, 0.24, 4.11], [7.03, 2.9, 8.37], [9.92, 10.13, 4.01], [1.71, 9.0, 3.52], [9.87, 7.83, 2.37], [5.69, 4.74, 5.22], [9.61, 3.87, 7.28]], "Sn": [[5.7, 3.6, 6.93], [8.58, 10.7, 5.46], [9.8, 5.66, 6.49], [7.53, 6.35, 9.47], [4.35, 6.05, 8.56], [10.7, 5.2, 2.94], [4.82, 4.31, 2.3], [4.74, 7.66, 0.98], [7.18, 7.34, 6.64], [10.06, 8.64, 0.47], [3.51, 3.39, 10.13], [7.74, 7.02, 2.13], [2.41, 10.43, 0.53], [5.83, 9.09, 4.33], [2.12, 2.5, 2.03], [0.36, 9.87, 8.07], [7.96, 10.01, 8.51], [9.79, 3.45, 10.63], [0.21, 2.5, 4.7], [2.96, 1.33, 6.91], [5.57, 1.44, 3.49]]}}, "density": {"method": "The volume that VASP's r²SCAN+rVV10 gave after the learned potential's quench.", "known_error": "It was 4% from the measured density (root mean square) in 45 oxide glasses and dense films.", "g_per_cm3": 6.19}, "thermal_conductivity": {"method": "Calculated by the harmonic theory of Allen and Feldman, in r²SCAN+rVV10 without spin, by our plane-wave PAW DFT code. That relaxed the cell's atoms again at its volume, to 0.003 eV/Å, and found its force constants by perturbation theory, at 500 eV and Γ. They were interpolated to 4×4×4 wavevectors, with the long-ranged forces of the Born charges. A mode's diffusivity sums its couplings to the others by the heat flux, and we gave that sum's delta function a Gaussian's standard deviation of 1.1 meV, which is four spacings of the lower half of the modes. The modes have Bose–Einstein statistics, and the structure is frozen at every temperature. Anharmonicity, the long free paths of sound waves, any electrons' heat and a film's interfaces are left out.", "known_error": "It usually reads low, and it failed its check on films. For about 55 bulk oxide glasses at room temperature, it gave a median 0.8 of the measured value, and 0.65 to 1.1 for eight in ten. About a quarter of those were measured as diffusivities, which we multiplied by our own heat capacities. For 19 oxide and nitride films the median was 0.8 too, but that range was 0.5 to 1.6, and it predicted the changes between one laboratory's films no better than assuming none. In–Zn and In–Ga–Zn oxides read 0.45 to 0.75, and no oxide of Hf or Zr could be checked. Other temperatures are nearly unchecked, and the cold values can be much lower still, as Si₃N₄'s was at 100 K.", "at_300_k_w_per_m_k": 0.775, "along_x_y_and_z_at_300_k_w_per_m_k": [0.781, 0.741, 0.804], "by_temperature_w_per_m_k": {"100 K": 0.425, "150 K": 0.565, "200 K": 0.661, "250 K": 0.728, "300 K": 0.775, "400 K": 0.834, "500 K": 0.867, "600 K": 0.887}}, "dielectric_response": {"method": "Perturbation theory in r²SCAN+rVV10 by our DFT code, on a shifted 2×2×2 mesh, with the ions' part from the harmonic modes at Γ. One soft mode can dominate that part in a cell.", "known_error": "These weren't themselves checked against measurements. In 356 oxide cells both constants were a median 2% above those of a method in VASP, whose static constant erred by about 25% against measured oxides. That one was 1.6 to 1.8 times too high for five of nine films with much La or Zr, and only 0.4 to 0.6 of the four highest measured constants, those of Nb₂O₅, SrTa₂O₆, LaLuO₃ and a bismuth borate.", "electronic_dielectric_constant": 4.09, "static_dielectric_constant": 16.1, "mean_born_charges_e": {"Ge": 3.75, "In": 3.43, "O": -2.03, "Sn": 4.12}}, "run_times": ["r²SCAN+rVV10 relaxation, perturbation theory with a field and Allen–Feldman sums in our DFT code (100 atoms): 575 s on 16 vCPUs (AMD EPYC)."]}